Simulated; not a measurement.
{"series": "A film of tetragonal (P4mm) PbTiO₃ (001), 17 cation planes thick, ending in PbO, between Pt(001) electrodes", "what_changes": "the film's strain in its plane", "about": "These values are gathered from the members' own records, and the series may have further members that aren't given here. A pair of members is compared in the methods that have both. The methods disagree on it if two put it in opposite orders, each by more than any stated margin, and it's otherwise too close to tell if one is within that margin. Signs are counted likewise. A percentage is null where the mean size is within the margin. Agreement between methods doesn't show that they're right.", "quantities": [{"quantity": "the electron barrier at the top electrode, with the polarisation pointing towards it, with HSE06's band edges, in eV", "methods_and_checks": ["Each is a shorted, periodic stack at 0 K, relaxed in r²SCAN+rVV10 in VASP from one domain, with interfaces that the learned potential PET-MAD proposed. The other methods are single points on that structure. The electrodes are strained onto the film, by amounts and in cells that can differ between members. An alloy is one ordered arrangement. A stack with an electrode of pure Fe, Co or Ni has collinear spin, and any other has no spin, even if it's magnetic. A barrier is the distance from the Fermi level to the film's band edge, extrapolated to its outermost cations along the straight line of the electrostatic potential at its middle's atoms, whose slope is the field. In a polar (001) fluorite that line is fitted with a tail from each face, which falls to 31% a plane, so its field is the one that the middle would have without the faces' distortions. The values with HSE06's edges are r²SCAN+rVV10's, moved by HSE06's shift of the edge in the film's bulk, so for one bulk their changes are r²SCAN+rVV10's own. These ideal interfaces miss our marks against measured ones, which are rough, oxidised and full of defects. Our 52 barriers with HSE06's edges are a mean of 0.6 eV (28%) off, counting three that we couldn't calculate as wholly wrong, and their changes between electrodes 0.47 eV (94%), with 71% of signs right. In GaN the Fermi level always came out too near the valence band, by up to 1.2 eV. In our own tests, HSE06 in the whole stack differed from its edges alone by a mean of 0.15 eV, and by up to 0.7 (25%). An electrode twice as thick moved two stacks' barriers by up to 0.07 eV (3%), and Quantum ESPRESSO matched VASP's PBEsol barriers to a mean of 0.01 eV (under 1%). Faces of nearly the same energy can have very different barriers, and the search can miss a lower one. Between HfO₂, Hf₀.₅Zr₀.₅O₂ and ZrO₂ on one electrode, beyond the usual shift between those films, 30% of the barriers differed by over 0.25 eV (14% of their mean), and the worst by 2.5 eV, which can reverse the change on switching. So such a difference may come from the face that was found, and not from the film or electrode."], "members": [{"member": "at −3% strain", "note": "It has doubts on a band edge that may pin a lower method.", "HSE06's edges on r²SCAN+rVV10's line-up": 1.48}, {"member": "at −2% strain", "HSE06's edges on r²SCAN+rVV10's line-up": 1.45}, {"member": "at −1% strain", "HSE06's edges on r²SCAN+rVV10's line-up": 1.51}, {"member": "at the polar bulk's lattice", "HSE06's edges on r²SCAN+rVV10's line-up": 1.43}]}, {"quantity": "the electron barrier at the top electrode, with the polarisation pointing towards it, in eV", "methods_and_checks": ["Each is a shorted, periodic stack at 0 K, relaxed in r²SCAN+rVV10 in VASP from one domain, with interfaces that the learned potential PET-MAD proposed. The other methods are single points on that structure. The electrodes are strained onto the film, by amounts and in cells that can differ between members. An alloy is one ordered arrangement. A stack with an electrode of pure Fe, Co or Ni has collinear spin, and any other has no spin, even if it's magnetic. A barrier is the distance from the Fermi level to the film's band edge, extrapolated to its outermost cations along the straight line of the electrostatic potential at its middle's atoms, whose slope is the field. In a polar (001) fluorite that line is fitted with a tail from each face, which falls to 31% a plane, so its field is the one that the middle would have without the faces' distortions. These ideal interfaces miss our marks against measured ones, which are rough, oxidised and full of defects. Our 52 barriers with HSE06's edges are a mean of 0.6 eV (28%) off, counting three that we couldn't calculate as wholly wrong, and their changes between electrodes 0.47 eV (94%), with 71% of signs right. In GaN the Fermi level always came out too near the valence band, by up to 1.2 eV. In our own tests, HSE06 in the whole stack differed from its edges alone by a mean of 0.15 eV, and by up to 0.7 (25%). An electrode twice as thick moved two stacks' barriers by up to 0.07 eV (3%), and Quantum ESPRESSO matched VASP's PBEsol barriers to a mean of 0.01 eV (under 1%). Faces of nearly the same energy can have very different barriers, and the search can miss a lower one. Between HfO₂, Hf₀.₅Zr₀.₅O₂ and ZrO₂ on one electrode, beyond the usual shift between those films, 30% of the barriers differed by over 0.25 eV (14% of their mean), and the worst by 2.5 eV, which can reverse the change on switching. So such a difference may come from the face that was found, and not from the film or electrode."], "members": [{"member": "at −3% strain", "note": "It has doubts on a band edge that may pin a lower method.", "r²SCAN+rVV10": 0.92, "PBEsol": 0.74, "LDA": 0.67, "RPBE": 0.75, "TASK": 1.05}, {"member": "at −2% strain", "r²SCAN+rVV10": 0.9, "PBEsol": 0.73, "LDA": 0.65, "RPBE": 0.73, "TASK": 1.05}, {"member": "at −1% strain", "r²SCAN+rVV10": 0.97, "PBEsol": 0.79, "LDA": 0.71, "RPBE": 0.8, "TASK": 1.15}, {"member": "at the polar bulk's lattice", "r²SCAN+rVV10": 0.91, "PBEsol": 0.72, "LDA": 0.65, "RPBE": 0.74, "TASK": 1.09}], "agreement": {"margin": 0.05, "all methods": {"on_each_member's_sign": {"agree": 4, "disagree": 0}, "on_each_pair's_order": {"agree": 2, "disagree": 0, "too_close_to_tell": 4}}, "PBEsol against r²SCAN+rVV10": {"on_each_member's_sign": {"agree": 4, "disagree": 0}, "on_each_pair's_order": {"agree": 2, "disagree": 0, "too_close_to_tell": 4}, "mean_difference": -0.18, "mean_absolute_difference_as_percent_of_the_mean_size": 19.5, "mean_absolute_difference_in_changes_between_members_as_percent_of_their_mean_size": null}, "LDA against r²SCAN+rVV10": {"on_each_member's_sign": {"agree": 4, "disagree": 0}, "on_each_pair's_order": {"agree": 2, "disagree": 0, "too_close_to_tell": 4}, "mean_difference": -0.255, "mean_absolute_difference_as_percent_of_the_mean_size": 27.6, "mean_absolute_difference_in_changes_between_members_as_percent_of_their_mean_size": null}, "RPBE against r²SCAN+rVV10": {"on_each_member's_sign": {"agree": 4, "disagree": 0}, "on_each_pair's_order": {"agree": 2, "disagree": 0, "too_close_to_tell": 4}, "mean_difference": -0.17, "mean_absolute_difference_as_percent_of_the_mean_size": 18.4, "mean_absolute_difference_in_changes_between_members_as_percent_of_their_mean_size": null}, "TASK against r²SCAN+rVV10": {"on_each_member's_sign": {"agree": 4, "disagree": 0}, "on_each_pair's_order": {"agree": 2, "disagree": 0, "too_close_to_tell": 4}, "mean_difference": 0.16, "mean_absolute_difference_as_percent_of_the_mean_size": 17.3, "mean_absolute_difference_in_changes_between_members_as_percent_of_their_mean_size": null}}}, {"quantity": "the electron barrier at the top electrode, with the polarisation pointing away from it, with HSE06's band edges, in eV", "methods_and_checks": ["Each is a shorted, periodic stack at 0 K, relaxed in r²SCAN+rVV10 in VASP from one domain, with interfaces that the learned potential PET-MAD proposed. The other methods are single points on that structure. The electrodes are strained onto the film, by amounts and in cells that can differ between members. An alloy is one ordered arrangement. A stack with an electrode of pure Fe, Co or Ni has collinear spin, and any other has no spin, even if it's magnetic. A barrier is the distance from the Fermi level to the film's band edge, extrapolated to its outermost cations along the straight line of the electrostatic potential at its middle's atoms, whose slope is the field. In a polar (001) fluorite that line is fitted with a tail from each face, which falls to 31% a plane, so its field is the one that the middle would have without the faces' distortions. The values with HSE06's edges are r²SCAN+rVV10's, moved by HSE06's shift of the edge in the film's bulk, so for one bulk their changes are r²SCAN+rVV10's own. These ideal interfaces miss our marks against measured ones, which are rough, oxidised and full of defects. Our 52 barriers with HSE06's edges are a mean of 0.6 eV (28%) off, counting three that we couldn't calculate as wholly wrong, and their changes between electrodes 0.47 eV (94%), with 71% of signs right. In GaN the Fermi level always came out too near the valence band, by up to 1.2 eV. In our own tests, HSE06 in the whole stack differed from its edges alone by a mean of 0.15 eV, and by up to 0.7 (25%). An electrode twice as thick moved two stacks' barriers by up to 0.07 eV (3%), and Quantum ESPRESSO matched VASP's PBEsol barriers to a mean of 0.01 eV (under 1%). Faces of nearly the same energy can have very different barriers, and the search can miss a lower one. Between HfO₂, Hf₀.₅Zr₀.₅O₂ and ZrO₂ on one electrode, beyond the usual shift between those films, 30% of the barriers differed by over 0.25 eV (14% of their mean), and the worst by 2.5 eV, which can reverse the change on switching. So such a difference may come from the face that was found, and not from the film or electrode."], "members": [{"member": "at −3% strain", "note": "It has doubts on a band edge that may pin a lower method.", "HSE06's edges on r²SCAN+rVV10's line-up": 2.27}, {"member": "at −2% strain", "HSE06's edges on r²SCAN+rVV10's line-up": 2.11}, {"member": "at −1% strain", "HSE06's edges on r²SCAN+rVV10's line-up": 1.93}, {"member": "at the polar bulk's lattice", "HSE06's edges on r²SCAN+rVV10's line-up": 1.83}]}, {"quantity": "the electron barrier at the top electrode, with the polarisation pointing away from it, in eV", "methods_and_checks": ["Each is a shorted, periodic stack at 0 K, relaxed in r²SCAN+rVV10 in VASP from one domain, with interfaces that the learned potential PET-MAD proposed. The other methods are single points on that structure. The electrodes are strained onto the film, by amounts and in cells that can differ between members. An alloy is one ordered arrangement. A stack with an electrode of pure Fe, Co or Ni has collinear spin, and any other has no spin, even if it's magnetic. A barrier is the distance from the Fermi level to the film's band edge, extrapolated to its outermost cations along the straight line of the electrostatic potential at its middle's atoms, whose slope is the field. In a polar (001) fluorite that line is fitted with a tail from each face, which falls to 31% a plane, so its field is the one that the middle would have without the faces' distortions. These ideal interfaces miss our marks against measured ones, which are rough, oxidised and full of defects. Our 52 barriers with HSE06's edges are a mean of 0.6 eV (28%) off, counting three that we couldn't calculate as wholly wrong, and their changes between electrodes 0.47 eV (94%), with 71% of signs right. In GaN the Fermi level always came out too near the valence band, by up to 1.2 eV. In our own tests, HSE06 in the whole stack differed from its edges alone by a mean of 0.15 eV, and by up to 0.7 (25%). An electrode twice as thick moved two stacks' barriers by up to 0.07 eV (3%), and Quantum ESPRESSO matched VASP's PBEsol barriers to a mean of 0.01 eV (under 1%). Faces of nearly the same energy can have very different barriers, and the search can miss a lower one. Between HfO₂, Hf₀.₅Zr₀.₅O₂ and ZrO₂ on one electrode, beyond the usual shift between those films, 30% of the barriers differed by over 0.25 eV (14% of their mean), and the worst by 2.5 eV, which can reverse the change on switching. So such a difference may come from the face that was found, and not from the film or electrode."], "members": [{"member": "at −3% strain", "note": "It has doubts on a band edge that may pin a lower method.", "r²SCAN+rVV10": 1.71, "PBEsol": 1.46, "LDA": 1.41, "RPBE": 1.51, "TASK": 2.05}, {"member": "at −2% strain", "r²SCAN+rVV10": 1.55, "PBEsol": 1.32, "LDA": 1.27, "RPBE": 1.36, "TASK": 1.88}, {"member": "at −1% strain", "r²SCAN+rVV10": 1.4, "PBEsol": 1.17, "LDA": 1.12, "RPBE": 1.22, "TASK": 1.71}, {"member": "at the polar bulk's lattice", "r²SCAN+rVV10": 1.31, "PBEsol": 1.09, "LDA": 1.05, "RPBE": 1.14, "TASK": 1.6}], "agreement": {"margin": 0.05, "all methods": {"on_each_member's_sign": {"agree": 4, "disagree": 0}, "on_each_pair's_order": {"agree": 6, "disagree": 0}}, "PBEsol against r²SCAN+rVV10": {"on_each_member's_sign": {"agree": 4, "disagree": 0}, "on_each_pair's_order": {"agree": 6, "disagree": 0}, "mean_difference": -0.232, "mean_absolute_difference_as_percent_of_the_mean_size": 15.6, "mean_absolute_difference_in_changes_between_members_as_percent_of_their_mean_size": 6.7}, "LDA against r²SCAN+rVV10": {"on_each_member's_sign": {"agree": 4, "disagree": 0}, "on_each_pair's_order": {"agree": 6, "disagree": 0}, "mean_difference": -0.28, "mean_absolute_difference_as_percent_of_the_mean_size": 18.8, "mean_absolute_difference_in_changes_between_members_as_percent_of_their_mean_size": 8.9}, "RPBE against r²SCAN+rVV10": {"on_each_member's_sign": {"agree": 4, "disagree": 0}, "on_each_pair's_order": {"agree": 6, "disagree": 0}, "mean_difference": -0.185, "mean_absolute_difference_as_percent_of_the_mean_size": 12.4, "mean_absolute_difference_in_changes_between_members_as_percent_of_their_mean_size": 7.4}, "TASK against r²SCAN+rVV10": {"on_each_member's_sign": {"agree": 4, "disagree": 0}, "on_each_pair's_order": {"agree": 6, "disagree": 0}, "mean_difference": 0.317, "mean_absolute_difference_as_percent_of_the_mean_size": 21.3, "mean_absolute_difference_in_changes_between_members_as_percent_of_their_mean_size": 12.6}}}, {"quantity": "the upward polarisation in the film's middle, as a share of the bulk's at the same strain, after relaxing from the upward state", "methods_and_checks": ["Each is a shorted, periodic stack at 0 K, relaxed in r²SCAN+rVV10 in VASP from one domain, with interfaces that the learned potential PET-MAD proposed. The other methods are single points on that structure. The electrodes are strained onto the film, by amounts and in cells that can differ between members. An alloy is one ordered arrangement. A stack with an electrode of pure Fe, Co or Ni has collinear spin, and any other has no spin, even if it's magnetic. The barriers' changes on switching also miss our mark. Eight are a mean of 0.7 eV (130%) from measured ones, which is worse than guessing no change. SrRuO₃'s screening length on BaTiO₃ is 2.1 and 3.4 times two measured ones. An electrode twice as thick moved two stacks' changes by 0.05 eV (14 and 10%). Faces of nearly the same energy can have very different barriers, and the search can miss a lower one. Between HfO₂, Hf₀.₅Zr₀.₅O₂ and ZrO₂ on one electrode, beyond the usual shift between those films, 30% of the barriers differed by over 0.25 eV (14% of their mean), and the worst by 2.5 eV, which can reverse the change on switching. So such a difference may come from the face that was found, and not from the film or electrode."], "members": [{"member": "at −3% strain", "note": "It has doubts on a band edge that may pin a lower method.", "r²SCAN+rVV10": 0.96}, {"member": "at −2% strain", "r²SCAN+rVV10": 0.96}, {"member": "at −1% strain", "r²SCAN+rVV10": 0.96}, {"member": "at the polar bulk's lattice", "r²SCAN+rVV10": 0.97}]}, {"quantity": "the top electrode's electron barrier with the polarisation pointing away from it, less that with it pointing towards it, in eV", "methods_and_checks": ["Each is a shorted, periodic stack at 0 K, relaxed in r²SCAN+rVV10 in VASP from one domain, with interfaces that the learned potential PET-MAD proposed. The other methods are single points on that structure. The electrodes are strained onto the film, by amounts and in cells that can differ between members. An alloy is one ordered arrangement. A stack with an electrode of pure Fe, Co or Ni has collinear spin, and any other has no spin, even if it's magnetic. A barrier is the distance from the Fermi level to the film's band edge, extrapolated to its outermost cations along the straight line of the electrostatic potential at its middle's atoms, whose slope is the field. In a polar (001) fluorite that line is fitted with a tail from each face, which falls to 31% a plane, so its field is the one that the middle would have without the faces' distortions. A cubic electrode on a perovskite starts from one registry in both polarities, and otherwise each polarity has its own lowest interfaces. A change in their bonding can outweigh the imperfect screening, and reverse the sign. The barriers' changes on switching also miss our mark. Eight are a mean of 0.7 eV (130%) from measured ones, which is worse than guessing no change. SrRuO₃'s screening length on BaTiO₃ is 2.1 and 3.4 times two measured ones. An electrode twice as thick moved two stacks' changes by 0.05 eV (14 and 10%). Faces of nearly the same energy can have very different barriers, and the search can miss a lower one. Between HfO₂, Hf₀.₅Zr₀.₅O₂ and ZrO₂ on one electrode, beyond the usual shift between those films, 30% of the barriers differed by over 0.25 eV (14% of their mean), and the worst by 2.5 eV, which can reverse the change on switching. So such a difference may come from the face that was found, and not from the film or electrode."], "members": [{"member": "at −3% strain", "note": "It has doubts on a band edge that may pin a lower method.", "r²SCAN+rVV10": 0.79, "PBEsol": 0.72, "LDA": 0.74, "RPBE": 0.76, "TASK": 1.0}, {"member": "at −2% strain", "r²SCAN+rVV10": 0.66, "PBEsol": 0.59, "LDA": 0.62, "RPBE": 0.64, "TASK": 0.83}, {"member": "at −1% strain", "r²SCAN+rVV10": 0.43, "PBEsol": 0.38, "LDA": 0.41, "RPBE": 0.42, "TASK": 0.56}, {"member": "at the polar bulk's lattice", "r²SCAN+rVV10": 0.4, "PBEsol": 0.37, "LDA": 0.39, "RPBE": 0.4, "TASK": 0.51}], "agreement": {"margin": 0.05, "all methods": {"on_each_member's_sign": {"agree": 4, "disagree": 0}, "on_each_pair's_order": {"agree": 5, "disagree": 0, "too_close_to_tell": 1}}, "PBEsol against r²SCAN+rVV10": {"on_each_member's_sign": {"agree": 4, "disagree": 0}, "on_each_pair's_order": {"agree": 5, "disagree": 0, "too_close_to_tell": 1}, "mean_difference": -0.055, "mean_absolute_difference_as_percent_of_the_mean_size": 9.6, "mean_absolute_difference_in_changes_between_members_as_percent_of_their_mean_size": 10.0}, "LDA against r²SCAN+rVV10": {"on_each_member's_sign": {"agree": 4, "disagree": 0}, "on_each_pair's_order": {"agree": 5, "disagree": 0, "too_close_to_tell": 1}, "mean_difference": -0.03, "mean_absolute_difference_as_percent_of_the_mean_size": 5.3, "mean_absolute_difference_in_changes_between_members_as_percent_of_their_mean_size": 10.0}, "RPBE against r²SCAN+rVV10": {"on_each_member's_sign": {"agree": 4, "disagree": 0}, "on_each_pair's_order": {"agree": 5, "disagree": 0, "too_close_to_tell": 1}, "mean_difference": -0.015, "mean_absolute_difference_as_percent_of_the_mean_size": 2.6, "mean_absolute_difference_in_changes_between_members_as_percent_of_their_mean_size": 7.1}, "TASK against r²SCAN+rVV10": {"on_each_member's_sign": {"agree": 4, "disagree": 0}, "on_each_pair's_order": {"agree": 5, "disagree": 0, "too_close_to_tell": 1}, "mean_difference": 0.155, "mean_absolute_difference_as_percent_of_the_mean_size": 27.2, "mean_absolute_difference_in_changes_between_members_as_percent_of_their_mean_size": 24.3}}}, {"quantity": "the top electrode's effective screening length, in Å", "methods_and_checks": ["Each is a shorted, periodic stack at 0 K, relaxed in r²SCAN+rVV10 in VASP from one domain, with interfaces that the learned potential PET-MAD proposed. The other methods are single points on that structure. The electrodes are strained onto the film, by amounts and in cells that can differ between members. An alloy is one ordered arrangement. A stack with an electrode of pure Fe, Co or Ni has collinear spin, and any other has no spin, even if it's magnetic. A barrier is the distance from the Fermi level to the film's band edge, extrapolated to its outermost cations along the straight line of the electrostatic potential at its middle's atoms, whose slope is the field. In a polar (001) fluorite that line is fitted with a tail from each face, which falls to 31% a plane, so its field is the one that the middle would have without the faces' distortions. The effective screening length is ε₀ times the barrier's change on switching, over the displacement field's. A cubic electrode on a perovskite starts from one registry in both polarities, and otherwise each polarity has its own lowest interfaces. A change in their bonding can outweigh the imperfect screening, and reverse the sign. The barriers' changes on switching also miss our mark. Eight are a mean of 0.7 eV (130%) from measured ones, which is worse than guessing no change. SrRuO₃'s screening length on BaTiO₃ is 2.1 and 3.4 times two measured ones. An electrode twice as thick moved two stacks' changes by 0.05 eV (14 and 10%). Faces of nearly the same energy can have very different barriers, and the search can miss a lower one. Between HfO₂, Hf₀.₅Zr₀.₅O₂ and ZrO₂ on one electrode, beyond the usual shift between those films, 30% of the barriers differed by over 0.25 eV (14% of their mean), and the worst by 2.5 eV, which can reverse the change on switching. So such a difference may come from the face that was found, and not from the film or electrode."], "members": [{"member": "at −3% strain", "note": "It has doubts on a band edge that may pin a lower method.", "r²SCAN+rVV10": 0.031}, {"member": "at −2% strain", "r²SCAN+rVV10": 0.028}, {"member": "at −1% strain", "r²SCAN+rVV10": 0.02}, {"member": "at the polar bulk's lattice", "r²SCAN+rVV10": 0.02}]}, {"quantity": "the field along the polarisation, in MV/cm", "methods_and_checks": ["Each is a shorted, periodic stack at 0 K, relaxed in r²SCAN+rVV10 in VASP from one domain, with interfaces that the learned potential PET-MAD proposed. The other methods are single points on that structure. The electrodes are strained onto the film, by amounts and in cells that can differ between members. An alloy is one ordered arrangement. A stack with an electrode of pure Fe, Co or Ni has collinear spin, and any other has no spin, even if it's magnetic. A barrier is the distance from the Fermi level to the film's band edge, extrapolated to its outermost cations along the straight line of the electrostatic potential at its middle's atoms, whose slope is the field. In a polar (001) fluorite that line is fitted with a tail from each face, which falls to 31% a plane, so its field is the one that the middle would have without the faces' distortions. A cubic electrode on a perovskite starts from one registry in both polarities, and otherwise each polarity has its own lowest interfaces. A change in their bonding can outweigh the imperfect screening, and reverse the sign. The barriers' changes on switching also miss our mark. Eight are a mean of 0.7 eV (130%) from measured ones, which is worse than guessing no change. SrRuO₃'s screening length on BaTiO₃ is 2.1 and 3.4 times two measured ones. An electrode twice as thick moved two stacks' changes by 0.05 eV (14 and 10%). Faces of nearly the same energy can have very different barriers, and the search can miss a lower one. Between HfO₂, Hf₀.₅Zr₀.₅O₂ and ZrO₂ on one electrode, beyond the usual shift between those films, 30% of the barriers differed by over 0.25 eV (14% of their mean), and the worst by 2.5 eV, which can reverse the change on switching. So such a difference may come from the face that was found, and not from the film or electrode."], "members": [{"member": "at −3% strain", "note": "It has doubts on a band edge that may pin a lower method.", "r²SCAN+rVV10": -2.18, "PBEsol": -1.98, "LDA": -2.04, "RPBE": -2.11, "TASK": -2.75}, {"member": "at −2% strain", "r²SCAN+rVV10": -1.86, "PBEsol": -1.68, "LDA": -1.75, "RPBE": -1.8, "TASK": -2.35}, {"member": "at −1% strain", "r²SCAN+rVV10": -1.25, "PBEsol": -1.12, "LDA": -1.2, "RPBE": -1.23, "TASK": -1.63}, {"member": "at the polar bulk's lattice", "r²SCAN+rVV10": -1.2, "PBEsol": -1.11, "LDA": -1.18, "RPBE": -1.2, "TASK": -1.53}], "agreement": {"margin": 0.3, "all methods": {"on_each_member's_sign": {"agree": 4, "disagree": 0}, "on_each_pair's_order": {"agree": 4, "disagree": 0, "too_close_to_tell": 2}}, "PBEsol against r²SCAN+rVV10": {"on_each_member's_sign": {"agree": 4, "disagree": 0}, "on_each_pair's_order": {"agree": 4, "disagree": 0, "too_close_to_tell": 2}, "mean_difference": 0.15, "mean_absolute_difference_as_percent_of_the_mean_size": 9.2, "mean_absolute_difference_in_changes_between_members_as_percent_of_their_mean_size": 10.7}, "LDA against r²SCAN+rVV10": {"on_each_member's_sign": {"agree": 4, "disagree": 0}, "on_each_pair's_order": {"agree": 4, "disagree": 0, "too_close_to_tell": 2}, "mean_difference": 0.08, "mean_absolute_difference_as_percent_of_the_mean_size": 4.9, "mean_absolute_difference_in_changes_between_members_as_percent_of_their_mean_size": 11.8}, "RPBE against r²SCAN+rVV10": {"on_each_member's_sign": {"agree": 4, "disagree": 0}, "on_each_pair's_order": {"agree": 5, "disagree": 0, "too_close_to_tell": 1}, "mean_difference": 0.0375, "mean_absolute_difference_as_percent_of_the_mean_size": 2.3, "mean_absolute_difference_in_changes_between_members_as_percent_of_their_mean_size": 7.0}, "TASK against r²SCAN+rVV10": {"on_each_member's_sign": {"agree": 4, "disagree": 0}, "on_each_pair's_order": {"agree": 5, "disagree": 0, "too_close_to_tell": 1}, "mean_difference": -0.442, "mean_absolute_difference_as_percent_of_the_mean_size": 27.3, "mean_absolute_difference_in_changes_between_members_as_percent_of_their_mean_size": 23.4}}}]}